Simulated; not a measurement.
{"formula": "Hf2Ni2P3", "space_group": "C2/m", "property": "relaxed structure and formation energy", "method": {"name": "r²SCAN", "program": "dft", "known_error": "On compounds other than oxides and halides in our tests, it missed measured formation enthalpies by 0.06 eV per atom and volumes by 1.6% on average. Its competing phases and elements may have used any of our builds. Put on one zero, their energies agreed within 0.13 meV per atom in nine of ten, but about one magnetic run in fifty ended in another state."}, "notes": ["A learned potential took the relaxation's first steps, and DFT finished it. No distortion of lower symmetry was looked for, except any that an order of spins or orbitals brings, so the crystal may be unstable against one.", "The values with spin–orbit coupling rest on a further run, with no atom moved. All the others leave it out.", "The hull is built from a list of measured and predicted phases of these elements, in the same method. Most of those were relaxed by a learned potential and then loosely by DFT, which in a few left the potential's cell as it was.", "In our tests the cohesive energies of 22 transition metals missed by 0.4 eV per atom on average, and a compound carries its elements' errors in proportion.", "The states at the Fermi level are averaged over about 0.1 eV.", "A label such as Hf1 counts that element's sites, in the structure's order.", "The formation energy is relative to hcp Hf, ferromagnetic fcc Ni and black P (measured enthalpies usually start from red P or else from white P, which lies higher).", "Our list of phases has no other structure of this formula, so none was compared."], "values": {"formation_energy_eV_per_atom": -1.058, "energy_above_hull_meV_per_atom": 37, "cohesive_energy_eV_per_atom": 5.66, "band_gap_eV": 0.0, "states_at_fermi_level_per_eV_per_atom": 0.38, "unenhanced_sommerfeld_coefficient_mJ_per_K2_per_mol_of_atoms": 0.89, "density_g_per_cm3": 9.14, "volume_Å3_per_atom": 14.73, "magnetic_order": "none", "formation_energy_with_spin_orbit_eV_per_atom": -1.055, "band_gap_with_spin_orbit_eV": 0.0, "states_at_fermi_level_with_spin_orbit_per_eV_per_atom": 0.38, "dimensions_of_bonding": 3, "is_polar": false, "nearest_neighbours_Å": {"Ni–P": 2.19, "Hf–P": 2.6}, "neighbours": {"Hf1": "7 P at 2.66 to 2.88 Å, 3 Ni (1 at 2.82 and 2 at 2.93 Å) and 4 Hf (1 at 3.36, 1 at 3.43 and 2 at 3.62 Å) [1 more P at 3.56 Å]", "Hf2": "6 P (2 at 2.60, 2 at 2.62 and 2 at 2.65 Å), 5 Ni (2 at 2.96, 2 at 2.97 and 1 at 3.03 Å) and 5 Hf (1 at 3.43, 2 at 3.49 and 2 at 3.62 Å) [HfP₆ octahedron, angles 83 to 96°]", "Ni1": "4 P (2 at 2.21 and 2 at 2.23 Å), 3 Ni (2 at 2.69 and 1 at 2.90 Å) and 3 Hf (1 at 2.82 and 2 at 2.96 Å) [NiP₄ tetrahedron, angles 98 to 114°]", "Ni2": "4 P (1 at 2.19, 2 at 2.23 and 1 at 2.39 Å), 2 Ni at 2.69 Å and 5 Hf (2 at 2.93, 2 at 2.97 and 1 at 3.03 Å) [NiP₄ tetrahedron, angles 104 to 115°]", "P1": "4 Ni (2 at 2.21 and 2 at 2.23 Å) and 3 Hf (2 at 2.60 and 1 at 2.62 Å)", "P2": "3 Ni (2 at 2.23 and 1 at 2.39 Å) and 4 Hf (1 at 2.62, 2 at 2.66 and 1 at 2.70 Å)", "P3": "1 Ni at 2.19 Å, 1 P at 2.56 Å and 6 Hf (2 at 2.65, 2 at 2.68 and 2 at 2.88 Å)"}, "lowest_mixture_of_other_formulas": [{"formula": "Hf2Ni3P3", "space_group": "Pnma", "share_of_atoms": 0.686, "formation_energy_eV_per_atom": -1.064, "structure_is_from": "the Materials Project"}, {"formula": "HfP", "space_group": "P6_3/mmc", "share_of_atoms": 0.229, "formation_energy_eV_per_atom": -1.437, "structure_is_from": "the Materials Project"}, {"formula": "NiP2", "space_group": "Pnnm", "share_of_atoms": 0.086, "formation_energy_eV_per_atom": -0.436, "structure_is_by_analogy": true}], "energy_above_that_mixture_meV_per_atom": 37}, "structure": {"cell": {"a": 13.324, "b": 3.621, "c": 10.246, "beta": 123.47}, "sites": [["Hf", "4i", 0.0999, 0, 0.4485], ["Hf", "4i", 0.2397, 0, 0.8473], ["Ni", "4i", 0.0904, 0, 0.1669], ["Ni", "4i", 0.4503, 0, 0.1862], ["P", "4i", 0.1086, 0, 0.9653], ["P", "4i", 0.3353, 0, 0.6823], ["P", "4i", 0.4048, 0, 0.3618]], "relaxed_in": "r²SCAN", "before_relaxation": {"source": "a calculated one from the Alexandria database", "space_group": "C2/m", "cell": {"a": 13.364, "b": 3.646, "c": 10.302, "beta": 123.74}, "sites": [["Hf", "4i", 0.0992, 0, 0.4473], ["Hf", "4i", 0.2389, 0, 0.8465], ["Ni", "4i", 0.0917, 0, 0.1677], ["Ni", "4i", 0.4497, 0, 0.1865], ["P", "4i", 0.109, 0, 0.9655], ["P", "4i", 0.334, 0, 0.6804], ["P", "4i", 0.4049, 0, 0.3638]]}}, "notes_on_the_results": {"notes": ["Through its 7 P, Hf1 shares faces with 4 Hf, edges with 5 Hf and 3 Ni, and corners with 6 Hf and 7 Ni. Through its 6 P, Hf2 shares a face with 1 Hf, edges with 5 Hf and 5 Ni, and corners with 6 Hf (Hf–P–Hf 137 to 144°) and 7 Ni. Through its 4 P, Ni1 shares edges with 3 Hf and 3 Ni, and corners with 8 Hf and 4 Ni (Ni–P–Ni 109 to 118°). Through its 4 P, Ni2 shares edges with 5 Hf and 2 Ni, and corners with 6 Hf and 4 Ni (Ni–P–Ni 109 to 118°).", "The relaxed crystal is itself among the listed phases, one from Alexandria.", "No lower state came from starting with parallel or opposed spins."]}, "run_times": {"relaxation_and_ground_state": ["The learned potential PET-OMat, first guess at the structure, which DFT may not use (14 atoms): 12 s on 4 vCPUs (Intel Xeon).", "r²SCAN single point, 2 runs (14 atoms): 18 s (160 k-points, light settings) and 28 s (54 k-points, spin-polarised) on 4 vCPUs (AMD EPYC).", "r²SCAN single point, 9 runs: from 10 s (14 atoms, 160 k-points, spin-polarised, light settings) to 42 s (28 atoms, 80 k-points, spin-polarised, light settings) on 16 vCPUs (AMD EPYC), summing to 3.0 min.", "r²SCAN relaxation (14 atoms, 200 k-points, 5 steps): 18 s on 16 vCPUs (AMD EPYC).", "r²SCAN single point with band energies (14 atoms, 216 k-points, bands at 315 k-points): 23 s on 16 vCPUs (AMD EPYC).", "r²SCAN single point with density of states (14 atoms, 108 k-points, 864-point k-mesh for the density of states): 20 s on 16 vCPUs (AMD EPYC).", "r²SCAN+SOC single point with density of states (14 atoms, 108 k-points, 864-point k-mesh for the density of states): 64 s on 16 vCPUs (AMD EPYC).", "Together these used 85 vCPU-minutes."]}}